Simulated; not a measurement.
{"formula": "Ni2ZnGe2", "space_group": "P-3m1", "property": "plasma frequency and Fermi velocity", "method": {"name": "r²SCAN", "program": "The DFT code and BoltzTraP2 26.3.1", "known_error": "In our tests on 28 metals, its plasma frequencies missed the measured ones by 13% in the median and were mostly too high, most of all in the magnets Fe and FeSn, at 1.7 and 2.6 times the measured."}, "notes": ["BoltzTraP2 interpolated the bands from 885 irreducible k-points. The sums over the Fermi surface are at 300 K, without spin–orbit coupling. The plasma frequency is Drude's, unscreened. All electrons are taken to have one mean free path λ, which isn't calculated. Correlations that make electrons heavier are left out."], "structure": {"cell": {"a": 4.1, "c": 4.704}, "sites": [["Ni", "2d", "1/3", "2/3", 0.1597], ["Zn", "1a", 0, 0, 0], ["Ge", "2d", "1/3", "2/3", 0.659]], "relaxed_in": "r²SCAN", "starting_structure": "a calculated one from the Alexandria database"}, "values": {"plasma_frequency_eV": 4.79, "rms_fermi_velocity_1e5_m_per_s": 7.34, "resistivity_times_mean_free_path_1e-16_ohm_m2": 16.1, "lowest_plasma_frequency_eV": 4.65, "highest_plasma_frequency_eV": 5.08, "resistivity_times_mean_free_path_along_best_axis_1e-16_ohm_m2": 14.4, "resistivity_times_mean_free_path_along_worst_axis_1e-16_ohm_m2": 17.1}, "ground_state": {"method": "r²SCAN", "program": "dft", "energy_above_hull_meV_per_atom": 26, "magnetic_order": "none"}, "notes_on_the_results": {"notes": ["The plasma frequency is 4.65 eV in the ab plane and 5.08 along c, with a root mean square of 4.79. On their own k-mesh, these sums have 0.22 states per eV and atom at the Fermi level.", "The resistivity times λ is 17.1 × 10⁻¹⁶ Ω m² in the ab plane and 14.4 along c, with a harmonic mean of 16.1."]}, "run_times": {"this_property": ["r²SCAN single point with band energies, 4 runs (5 atoms, 900 k-points): from 9 s (bands at 131 k-points) to 22 s (bands at 320 k-points) on 4 vCPUs (AMD EPYC), summing to 62 s.", "r²SCAN single point with band energies (5 atoms, 900 k-points, bands at 885 k-points): 9 s on 16 vCPUs (AMD EPYC).", "BoltzTraP2, band interpolation and Boltzmann transport, 3 runs (5 atoms, 4 bands): from 9 s (131 irreducible k-points) to 12 s (885 irreducible k-points) on 4 vCPUs (Intel Xeon), summing to 30 s.", "Together these used 8.5 vCPU-minutes."]}}